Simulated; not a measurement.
{"formula": "ZrNiIr2", "space_group": "P4/mmm", "property": "plasma frequency and Fermi velocity", "method": {"name": "r²SCAN", "program": "The DFT code and BoltzTraP2 26.3.1", "known_error": "In our tests on 28 metals, its plasma frequencies missed the measured ones by 13% in the median and were mostly too high, most of all in the magnets Fe and FeSn, at 1.7 and 2.6 times the measured."}, "notes": ["BoltzTraP2 interpolated the bands from 320 irreducible k-points. The sums over the Fermi surface are at 300 K, without spin–orbit coupling. The plasma frequency is Drude's, unscreened. All electrons are taken to have one mean free path λ, which isn't calculated. Correlations that make electrons heavier are left out."], "structure": {"cell": {"a": 3.929, "c": 3.812}, "sites": [["Zr", "1a", 0, 0, 0], ["Ni", "1c", 0.5, 0.5, 0], ["Ir", "2e", 0, 0.5, 0.5]], "relaxed_in": "r²SCAN", "starting_structure": "a calculated one from the Alexandria database"}, "values": {"plasma_frequency_eV": 5.35, "rms_fermi_velocity_1e5_m_per_s": 4.86, "resistivity_times_mean_free_path_1e-16_ohm_m2": 9.09, "lowest_plasma_frequency_eV": 4.61, "highest_plasma_frequency_eV": 5.69, "resistivity_times_mean_free_path_along_best_axis_1e-16_ohm_m2": 8.17, "resistivity_times_mean_free_path_along_worst_axis_1e-16_ohm_m2": 11.7}, "ground_state": {"method": "r²SCAN", "program": "dft", "energy_above_hull_meV_per_atom": 19, "magnetic_order": "none"}, "notes_on_the_results": {"notes": ["The plasma frequency is 5.69 eV in the ab plane and 4.61 along c, with a root mean square of 5.35. On their own k-mesh, these sums have 0.68 states per eV and atom at the Fermi level.", "The resistivity times λ is 8.17 × 10⁻¹⁶ Ω m² in the ab plane and 11.7 along c, with a harmonic mean of 9.09."]}, "run_times": {"this_property": ["r²SCAN single point with band energies, 3 runs (4 atoms, 686 k-points): from 8 s (bands at 128 k-points) to 12 s (bands at 320 k-points) on 4 vCPUs (AMD EPYC), summing to 31 s.", "BoltzTraP2, band interpolation and Boltzmann transport, 2 runs (4 atoms, 5 bands): 7 s (128 irreducible k-points) and 10 s (320 irreducible k-points) on 4 vCPUs (AMD EPYC).", "Together these used 3.2 vCPU-minutes."]}}